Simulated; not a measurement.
{"formula": "BiRhO3", "space_group": "Pnma", "property": "pair of antisites", "of": {"defect": "Bi and Rh on each other's sites", "charge": 0}, "method": {"name": "r²SCAN supercell, relaxed in a fixed cell", "program": "dft", "known_error": "It wasn't checked against measurement; in our tests larger cells changed it by up to 0.52 eV, and may change it by more where the two atoms aren't neighbours or leave their sites."}, "notes": ["Two nearby atoms of unlike elements, from among Bi and Rh, were exchanged in a supercell of 80 atoms that repeats every 10.7 Å, and all atoms were relaxed in the fixed cell.", "Only the neutral defect was calculated, though in a crystal with a gap a charged one may cost less.", "The values leave out spin–orbit coupling.", "The remaining notes are on the crystal's structure and ground state.", "A real form can lie above another if it is made at high pressure or temperature. DFT can also misrank two forms, as r²SCAN puts rutile above anatase, and hcp Co above bcc."], "caution": "The crystal's structure or ground state is in some doubt; see the notes after the results.", "values": {"energy_to_exchange_two_nearby_atoms_eV": 2.49}, "structure": {"cell": {"a": 5.853, "b": 7.756, "c": 5.361}, "sites": [["Bi", "4c", 0.0632, 0.25, 0.4846], ["Rh", "4a", 0, 0, 0], ["O", "4c", 0.4589, 0.25, 0.618], ["O", "8d", 0.1865, 0.5428, 0.6723]], "relaxed_in": "r²SCAN", "starting_structure": "a calculated one from the Materials Project"}, "ground_state": {"method": "r²SCAN", "program": "dft", "energy_above_hull_meV_per_atom": 26, "magnetic_order": "none"}, "notes_on_the_results": {"notes": ["The cheapest pair is Bi–Rh (3.40 Å), whose exchange takes 2.49 eV.", "The mean distance to the atoms that were nearest to each site goes from 2.32 to 2.16 Å with Rh on Bi's site (4 O, which end at 2.01 to 2.44 Å) and from 2.08 to 2.28 Å with Bi on Rh's site (6 O). The distances that shorten by 0.4 Å or more, to under 3.6 Å, are 1 O–Rh from 2.59 to 1.98 Å, 1 O–Rh from 2.74 to 2.08 Å, 1 Bi–Rh from 3.95 to 3.55 Å and 1 Bi–O from 3.89 to 3.47 Å.", "The crystal's gap in r²SCAN is 0.64 eV, and the swap leaves no level deep in it, and no free electrons or holes.", "One Bi lies 6.4 Å away, about as far as the supercell reaches, yet its bond to one O, which is 4.8 Å from the defect, goes from 2.59 to 2.83 Å. So the distortion may be that of the defect and its copies together, and a lone one's may differ. A learned potential (PET-OMat) gave DFT its first guesses. It also pushed the atoms around this pair to look for other minima, and the lowest that it reached in that way led DFT to the form that counts. Also relaxed: Bi–Rh (3.21 Å) from a pushed guess, at the same energy; Bi–Rh (3.26 Å), 0.06 eV higher; Bi–Rh (3.21 Å) from its first guess, 0.12 eV higher; Bi–Rh (3.40 Å) from its first guess, 0.14 eV higher.", "The remaining notes are on the crystal's structure and ground state.", "Another structure of this formula, one built by analogy with a form of CaRhO₃, in space group Cmcm, lies 25 meV per atom below the crystal.", "In our tests on compounds of Rh, Ir, Pd, Pt or Au with oxygen or a halogen, so narrow a gap in r²SCAN was typically 45 to 65% narrower than HSE06's, which may itself be too wide."]}, "run_times": {"this_property": ["The learned potential PET-OMat, relaxations of a supercell with an antisite pair (80 atoms, 3 defect positions): 66 s on 16 vCPUs (AMD EPYC).", "r²SCAN relaxation in a fixed cell, 7 runs (80 atoms, 16 k-points): from 58 s (8 steps) to 1.8 min (9 steps) on 16 vCPUs (AMD EPYC), summing to 10 min.", "r²SCAN single point, 17 runs (80 atoms): from 75 s (16 k-points, spin-polarised) to 2.4 min (48 k-points) on 16 vCPUs, summing to 29 min.", "r²SCAN single point (20 atoms, 64 k-points): 14 s on 4 vCPUs (AMD EPYC).", "Together these used 11 vCPU-hours.", "Its runs, timed or not, include those on the perfect crystal."]}}